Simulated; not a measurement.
{"film": "amorphous In–Ga–Zn oxide (In:Ga:Zn = 2:2:1)", "defect": "one added H", "method": "Plane-wave PAW DFT in VASP 6.6.1, with the potentials In_d, Ga_d_GW, Zn, O and H, at 450 eV, in a periodic amorphous cell of about 72 metal atoms, made self-consistent at the one k-point (¼, ¼, ¼). Each run begins with a rough one in PBEsol, which in a charged cell gives a BRMIX warning, as it starts from neutral atoms. Every run is a single point at a structure that r²SCAN relaxed in our DFT code, in a cell that a learned potential had quenched. A defect's structure is a minimum from a search about one site. It needn't be the lowest there, nor its charge the stable one. The cell has one defect for about 100 O, and a uniform background cancels any charge. Its O are matched to the perfect film's by the least movement, which also names any vacant site, and a distance from the defect is from the nearest of that site and its H. r²SCAN and LAK are meta-GGAs, and HSE06 is a screened hybrid. A shift is a core electron's binding energy, as XPS sees it, less its element's mean in the perfect cell. An initial-state shift has no hole, and is that of the depth of r²SCAN's 1s level, for the metals too. A shift with the hole comes from the cost in total energy of taking an electron from one atom's O 1s, In 3d, Ga 2p or Zn 2p shell and out of the cell, while the valence electrons relax, without spin, and the atoms and the other core electrons are held. That cost less the 1s level's depth is set against its mean over eight O, or two atoms of that metal, drawn at random from the perfect cell, and the difference is added to the initial-state shift. A defect's cell is aligned with the perfect one on the levels of the half of the atoms that lie furthest from the defect. The atoms described are any hydroxyl's O, the nearest metal to any H on metal and, where electrons are trapped, the nearby metal or pair of metals whose spheres gain most s electrons in r²SCAN. Beside an H, those must also match the metals that hold the electrons in our DFT code. If that leaves no O or no metal, the most changed one is added, which is that within 4 Å whose 1s level the defect moves most, up or down. In, Ga and Zn count as bonded to O within 2.65, 2.35 and 2.5 Å, and to H within 2.45, 2.2 and 2.25, and H to O within 1.3.", "film's_making": "The film is modelled by 8 cubic, periodic and stoichiometric cells of 168 atoms, with no surface and no hydrogen of their own. A learned potential cooled each from a melt, at 10 K/ps from 1,900 to 700 K, at no pressure. r²SCAN relaxed the cells to zero pressure, though a cube keeps a shear stress of about 1 GPa, and aged them: it put a vacancy (neutral, and +2) or a proton at each O, or a hydride beside each metal atom, relaxed, undid that and relaxed again, and kept any form that was over 0.04 eV lower with no O–O or metal–metal bond. A wider search can still find lower ones. A sputtered or ALD film isn't made so, and its structure may differ.", "known_errors": "An initial-state shift can have the wrong sign beside a defect: in our first 450 or so defects, r²SCAN's hole added 0.4 to 1.0 eV at a hydroxyl, and took 0.3 to 1.0 eV from a metal with trapped electrons, 0.2 ± 0.1 from a hydride's metal and 0.1 ± 0.2 from an O beside a vacancy. Beside a charged defect that was alone, with no free carriers, the shifts would be roughly 0.2 eV higher for each positive charge and lower for each negative one, which can be 100% of them, and that isn't added. The few drawn atoms leave the zero of the shifts with a hole unsure by about 0.04 eV, or 8% of a shift of 0.5 eV. In five defects' cells, a cutoff of 600 eV or four k-points moved r²SCAN's shifts by at most 0.01 eV, or 2% of their mean size. Between gases, such shifts were within about 5% of those of PySCF with all electrons, though each metal had only two or three gases. No larger cell was tried, and no second code has repeated a film.", "lab_check": "Against hydroxyls' measured O 1s shifts in eight crystalline hydroxides and oxyhydroxides, r²SCAN's were 14% (0.16 eV) off on average, mostly too small, which passes our bar of 25%. LAK's and HSE06's were 12% off. In amorphous InGaZnO₄, ZnGa₂O₄ and ZnAl₂O₄, seven separations of O 1s from a metal's line, less the same in that metal's own oxide, were 92% (0.23 eV) off in r²SCAN, which misses that bar, though the sources themselves scatter by 0.1 to 0.3 eV. The shifts of metal–metal bonds in GaSe and InSe had the right sign and were 33% too small, but are too few for a test. No shift at a vacancy or a hydride was checked.", "series": "XPS shifts: added H atoms in amorphous In–Ga–Zn oxide (In:Ga:Zn = 2:2:1)", "cell": {"name": "cell 8, site 157, from a search of the whole cell", "atoms_with_no_defect": "In28 Ga28 Zn14 O98", "side_Å": 12.98, "film's_density_g/cm³": 5.88}, "charge": "−1", "hydrogen_is": "a hydroxyl", "atoms_within_4_Å_of_the_defect_or_described_below,_by_their_numbers_in_this_cell,_xyz_in_Å": "H 168: 0.00 0.00 0.00; O 152: -0.93 -0.21 -0.19; O 99: 2.03 -0.47 0.58; In 13: -1.97 1.69 -0.42; O 157: 1.02 -2.00 -1.41; Ga 47: 2.26 -0.62 -1.27; O 95: 1.64 0.94 -1.97; In 17: -1.07 -1.98 -1.62; Ga 29: 1.55 0.11 2.30; In 21: 1.09 -2.46 0.76; O 154: 0.17 1.31 2.47; O 106: -0.88 2.14 -2.08; O 80: 0.87 -1.57 2.66; O 129: -0.86 -3.16 0.47; In 0: -2.42 -1.81 1.41; O 124: -1.40 -0.60 -3.10; In 15: 0.16 0.73 -3.48; In 4: -1.99 0.51 2.95; O 133: -2.63 2.00 1.50; O 125: -3.09 -2.16 -0.84; O 117: -3.60 0.70 -1.39", "about_this_form": ["Unlike most, this form came from a search of the whole cell, and its H lies within 3.5 Å of the site.", "Its H is bonded as at charge +1, and metals nearby trap the two further electrons. Except in Ga-rich films with no In, such forms nearly always lie over their site's form at +1 in HSE06, even with the Fermi level at the conduction edge.", "The film doesn't go back once this defect is undone, so its changes include a lasting rearrangement."], "atoms": [{"line": "O 1s of atom 152", "is": "a hydroxyl's O", "neighbours_(and_how_many_O_each_metal_has)": "In at 2.17 Å (5 O), In at 2.28 Å (6 O); H at 0.970 Å", "from_the_defect_Å": 0.97, "in_the_perfect_film": "In at 2.13 Å (5 O), In at 2.14 Å (6 O), In at 2.29 Å (6 O)", "moved_from_there_Å": 0.65, "initial-state_shift_in_r²SCAN_eV": 0.29, "of_which_the_change_from_the_perfect_film_eV": 0.73, "shift_with_the_hole_eV": {"r²SCAN": 0.8, "LAK": 0.95, "HSE06": 0.76}}, {"line": "In 3d of atom 0", "is": "a metal with a share of the trapped electrons", "neighbours": "O at 2.07, 2.26, 2.37 and 2.56 Å; nearest metal In at 2.82 Å", "from_the_defect_Å": 3.34, "in_the_perfect_film": "O at 2.05, 2.11, 2.14, 2.20, 2.37 and 2.41 Å; nearest metal Ga at 3.11 Å", "moved_from_there_Å": 0.19, "s_electrons_gained_in_r²SCAN": 0.2, "initial-state_shift_in_r²SCAN_eV": 0.13, "of_which_the_change_from_the_perfect_film_eV": 0.39, "shift_with_the_hole_eV": {"r²SCAN": -0.46, "LAK": -0.46, "HSE06": -0.52}}], "other_atoms_within_4_Å": {"columns": "the atom (and its neighbours), its distance from the defect in Å, its initial-state shift in r²SCAN, and the change in that from the perfect film, in eV", "rows": ["O 99 (InGa2) 2.16 -0.05 0.12", "In 13 (5 O) 2.62 -0.48 -0.07", "O 157 (In2Ga) 2.66 -0.37 -0.04", "Ga 47 (4 O) 2.67 -0.11 0.11", "O 95 (InGa2) 2.73 0.14 -0.10", "In 17 (6 O) 2.77 -0.35 -0.11", "Ga 29 (4 O) 2.77 0.10 0.02", "In 21 (5 O) 2.80 0.17 0.14", "O 154 (InGa2) 2.81 0.36 -0.34", "O 106 (In2Ga) 3.11 -0.61 -0.33", "O 80 (In2Ga) 3.21 0.05 0.21", "O 129 (In3Ga) 3.31 0.40 0.12", "O 124 (In2Ga) 3.46 -0.43 -0.60", "In 15 (6 O, was 5 O) 3.56 -0.19 -0.14", "In 4 (5 O) 3.59 -0.22 -0.49", "O 133 (In3) 3.62 -0.51 -0.30", "O 125 (In3Ga) 3.87 0.09 0.18", "O 117 (In2Ga) 3.92 -0.33 -0.08"]}, "initial-state_shifts_in_r²SCAN_of_the_cell's_97_O_other_than_a_hydroxyl's": {"mean_change_from_the_perfect_film_of_the_11_within_4_Å_eV": -0.1, "greatest_eV": {"here": 0.79, "at_the_same_sites_in_the_perfect_film": 0.91}, "number_over_+0.8_eV": {"here": 0, "at_the_same_sites_in_the_perfect_film": 1}}, "rough_addition_to_the_shifts_beside_the_defect_if_it_were_alone,_with_no_background_or_free_carriers,_as_a_point_charge_in_the_film's_calculated_static_permittivity_eV": -0.21, "mean_seconds_for_one_hole_on_16_vCPUs,_with_the_last_two_starting_from_r²SCAN's_orbitals": {"the start in PBEsol": 260, "r²SCAN": 455, "LAK": 544, "HSE06": 2712}, "run_times": ["r²SCAN ground state, with core levels and field gradients, in VASP, 2 runs (168 to 169 atoms): 721 to 729 s each on 16 vCPUs (AMD EPYC).", "single points with a core hole in r²SCAN, then LAK, then HSE06, in VASP, 2 runs (169 atoms): 3,814 to 4,135 s each on 16 vCPUs (AMD EPYC).", "LAK ground state, with core levels and field gradients, in VASP (169 atoms): 997 s on 16 vCPUs (AMD EPYC).", "HSE06 ground state, with core levels and field gradients, in VASP (169 atoms): 4,107 s on 16 vCPUs (AMD EPYC)."]}